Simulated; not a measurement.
{"formula": "Cs2Na2ZnAs2", "space_group": "R-3m", "property": "relaxed structure and formation energy", "method": {"name": "r²SCAN+rVV10", "program": "dft"}, "notes": ["A learned potential took the relaxation's first steps, and DFT finished it. No distortion of lower symmetry was looked for, except any that an order of spins or orbitals brings, so the crystal may be unstable against one.", "The hull is built from a list of measured and predicted phases of these elements, in the same method. Most of those were relaxed by a learned potential and then loosely by DFT, which in a few left the potential's cell as it was.", "The formation energy is relative to bcc Cs, bcc Na, hcp Zn and grey As.", "Our list of phases has no other structure of this formula, so none was compared."], "caution": "Some of these results are doubtful; see the notes after them.", "structure": {"cell": {"a": 5.36, "c": 30.219}, "sites": [["Cs", "6c", 0, 0, 0.2054], ["Na", "6c", 0, 0, 0.3802], ["Zn", "3a", 0, 0, 0], ["As", "6c", 0, 0, 0.0751]], "relaxed_in": "r²SCAN+rVV10", "before_relaxation": {"source": "a calculated one from the Open Quantum Materials Database", "space_group": "R-3m", "cell": {"a": 5.425, "c": 30.625}, "sites": [["Cs", "6c", 0, 0, 0.2073], ["Na", "6c", 0, 0, 0.3819], ["Zn", "3a", 0, 0, 0], ["As", "6c", 0, 0, 0.0755]]}}, "values": {"formation_energy_eV_per_atom": -0.499, "energy_above_hull_meV_per_atom": 72, "cohesive_energy_eV_per_atom": 2.16, "band_gap_eV": 1.01, "gap_is_direct": false, "least_direct_gap_eV": 1.03, "density_g_per_cm3": 3.49, "volume_Å3_per_atom": 35.8, "magnetic_order": "none", "dimensions_of_bonding": 3, "is_polar": false, "nearest_neighbours_Å": {"Zn–As": 2.27, "Na–As": 3.21, "Cs–As": 3.48}, "neighbours": {"Cs": "4 As (3 at 3.48 and 1 at 3.94 Å), 3 Cs at 3.88 Å and 3 Na at 3.95 Å [CsAs₄ tetrahedron, uneven bonds, angles 101 to 117°]", "Na": "3 As at 3.21 Å [NaAs₃, with angles of 113°]", "Zn": "2 As at 2.27 Å (180° apart)", "As": "1 Zn at 2.27 Å, 3 Na at 3.21 Å and 4 Cs (3 at 3.48 and 1 at 3.94 Å)"}, "shortest_distances_of_other_pairs_Å": {"Na–Zn": 3.4}, "lowest_mixture_of_other_formulas": [{"formula": "Na3As", "space_group": "P6_3/mmc", "share_of_atoms": 0.381, "formation_energy_eV_per_atom": -0.544, "structure_is_from": "the Materials Project"}, {"formula": "Cs4ZnAs2", "space_group": "R-3m", "share_of_atoms": 0.333, "formation_energy_eV_per_atom": -0.598, "structure_is_by_analogy": true}, {"formula": "CsZnAs", "space_group": "P-6m2", "share_of_atoms": 0.286, "formation_energy_eV_per_atom": -0.576, "structure_is_by_analogy": true}], "energy_above_that_mixture_meV_per_atom": 72}, "notes_on_the_results": {"notes": ["Through its 3 As, Na shares corners with 6 Na (Na–As–Na 113°). That count leaves out Cs and Zn.", "The strongest bonds, judged by their lengths, form a three-dimensional network, which would be layers without the Cs–As bonds of 3.94 Å or more.", "No moments survive from a start with parallel spins.", "The band gap is indirect, from a point near k = (0.25, 0, 0.25) to Γ. The least direct gap lies at Γ. Here k is in the reciprocal axes of the conventional cell.", "At its size, the gap in r²SCAN+rVV10 is typically 20 to 40% too narrow, by our tests, and can be under half the real one."], "on_the_method": {"known_error": "On compounds with a large volume per atom in our tests, it missed measured formation enthalpies by 0.06 eV per atom and volumes by 1.7% on average. Its competing phases and elements may have used any of our builds. Put on one zero, their energies agreed within 0.13 meV per atom in nine of ten, but about one magnetic run in fifty ended in another state."}}, "run_times": {"relaxation_and_ground_state": ["The learned potential PET-MAD, first guess at the structure, which DFT may not use (7 atoms): 13 s on 4 vCPUs (Intel Xeon).", "r²SCAN+rVV10 single point (7 atoms, 49 k-points, spin-polarised): 9 s on 4 vCPUs (Intel Xeon).", "r²SCAN+rVV10 relaxation (7 atoms, 81 k-points, 7 steps): 12 s on 4 vCPUs (Intel Xeon).", "r²SCAN+rVV10 relaxation (7 atoms, 196 k-points, 2 steps): 4 s on 16 vCPUs (Intel Xeon).", "r²SCAN+rVV10 single point with band energies, 2 runs (7 atoms, 49 k-points): 6 s (bands at 21 k-points) and 9 s (bands at 36 k-points) on 4 vCPUs (Intel Xeon).", "Together these used 4.3 vCPU-minutes."]}}